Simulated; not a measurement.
{"formula": "C2H3N5O2", "space_group": "P2_1/c", "property": "effective masses", "method": {"name": "r²SCAN+rVV10 without spin–orbit coupling or phonons, as the bare bands' conductivity masses, averaged over each edge's carriers at 300 K", "program": "The DFT code and BoltzTraP2 26.3.1"}, "notes": ["A carrier's mass is the harmonic mean over directions.", "The distance to the next band is the least at one k-point, among the states within 0.1 eV of the edge.", "A density-of-states mass gives the effective density of states at 300 K, and can lie under the conductivity mass where a band isn't parabolic.", "Values are capped at 50 mₑ. A heavier mass is only rough, and the interpolation's noise can make it far too light.", "Coordinates of k are in the reciprocal axes of the conventional cell.", "The remaining notes are on the crystal's structure and ground state.", "In a crystal of molecules, the gap in r²SCAN+rVV10 was typically 35 to 45% narrower than by G₀W₀ in our tests."], "caution": "Some of these results are doubtful; see the notes after them.", "structure": {"cell": {"a": 6.128, "b": 4.894, "c": 15.947, "beta": 95.38}, "sites": [["C", "4e", 0.2097, 0.206, 0.4621], ["C", "4e", 0.2557, -0.0297, 0.2614], ["H", "4e", 0.0352, 0.2546, 0.9626], ["H", "4e", 0.2999, 0.1018, 0.9653], ["H", "4e", 0.2693, 0.0734, 0.5137], ["O", "4e", 0.1122, 0.1669, 0.1394], ["O", "4e", 0.3083, 0.7007, 0.6322], ["N", "4e", 0.1741, 0.1571, 0.3095], ["N", "4e", 0.2231, -0.0202, 0.1711], ["N", "4e", 0.2467, 0.0672, 0.3844], ["N", "4e", 0.365, 0.6607, 0.8831], ["N", "4e", 0.3716, 0.7244, 0.8038]], "relaxed_in": "r²SCAN+rVV10", "starting_structure": "a measured one from the Crystallography Open Database"}, "values": {"electron_mass_mₑ": 8.7, "electron_masses_by_direction_mₑ": {"along b": 3.1, "at 12° from a": "over 50", "at 12° from the normal to the ab plane": "over 50"}, "electron_density_of_states_mass_mₑ": 18, "effective_density_of_conduction_states_at_300_K_per_cm3": 1.9e+21, "conduction_bottom_at": "near k = (0.1, 0.42, 0.08)", "distance_to_the_next_conduction_band_eV": 0.0, "hole_mass_mₑ": 23, "hole_masses_by_direction_mₑ": {"at 4° from c": 16, "along b": 22, "at 4° from the normal to the bc plane": 40}, "hole_density_of_states_mass_mₑ": 18, "effective_density_of_valence_states_at_300_K_per_cm3": 1.9e+21, "valence_top_at": "near k = (0.2, 0, 0)", "distance_to_the_next_valence_band_eV": 0.0}, "ground_state": {"method": "r²SCAN+rVV10", "program": "dft", "energy_above_hull_meV_per_atom": 583, "magnetic_order": "none"}, "notes_on_the_results": {"notes": ["Electrons, whose edge lies at a point near k = (0.1, 0.42, 0.08): 3.13 mₑ along b, 66 at 12° from a and 83 at 12° from the normal to the ab plane, with a harmonic mean of 8.66. Their density-of-states mass, with all bands and valleys, is 17.7 mₑ. At the edge's own wavevector, the next band lies 0.02 eV higher. Among the states within 0.1 eV of the edge, that vertical distance falls to zero.", "HSE06 puts the valence top at Γ, so the holes' masses may differ from these.", "The remaining notes are on the crystal's structure and ground state.", "Its volume ends 7% smaller than in the measured structure from which it began. The calculation leaves out thermal and zero-point expansion.", "Another structure of this formula, a measured one (COD 4037665) in space group Iba2, made of separate C₂H₃O₂N₅ molecules whose atoms are bonded differently, lies 28 meV per atom below the crystal."], "on_the_method": {"known_error": "We have no test on crystals of molecules or on bands as narrow as its electrons' and holes', whose masses depend strongly on the functional, and whose real carriers often hop as small polarons."}}, "run_times": {"this_property": ["r²SCAN+rVV10 single point with band energies, 6 runs (48 atoms, 24 k-points): from 11 s (bands at 39 k-points) to 42 s (bands at 320 k-points) on 16 vCPUs, summing to 1.9 min.", "BoltzTraP2, band interpolation and Boltzmann transport (48 atoms, 16 bands, 385 irreducible k-points): 5 s on 4 vCPUs (AMD EPYC).", "Together these used 31 vCPU-minutes."]}}